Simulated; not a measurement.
{"formula": "Ag6Zn2Ga3", "space_group": "R-3m", "property": "plasma frequency and Fermi velocity", "method": {"name": "r²SCAN", "program": "The DFT code and BoltzTraP2 26.3.1", "known_error": "In our tests on 28 metals, its plasma frequencies missed the measured ones by 13% in the median and were mostly too high, most of all in the magnets Fe and FeSn, at 1.7 and 2.6 times the measured."}, "notes": ["BoltzTraP2 interpolated the bands from 6302 irreducible k-points. The sums over the Fermi surface are at 300 K, without spin–orbit coupling. The plasma frequency is Drude's, unscreened. All electrons are taken to have one mean free path λ, which isn't calculated. Correlations that make electrons heavier are left out."], "values": {"plasma_frequency_eV": 7.63, "rms_fermi_velocity_1e5_m_per_s": 11.4, "resistivity_times_mean_free_path_1e-16_ohm_m2": 10.1, "lowest_plasma_frequency_eV": 7.25, "highest_plasma_frequency_eV": 7.82, "resistivity_times_mean_free_path_along_best_axis_1e-16_ohm_m2": 9.35, "resistivity_times_mean_free_path_along_worst_axis_1e-16_ohm_m2": 12.1}, "structure": {"cell": {"a": 2.919, "c": 74.188}, "sites": [["Ag", "6c", 0, 0, 0.0921], ["Ag", "6c", 0, 0, 0.1827], ["Ag", "6c", 0, 0, 0.364], ["Zn", "6c", 0, 0, 0.4548], ["Ga", "3a", 0, 0, 0], ["Ga", "6c", 0, 0, 0.272]], "relaxed_in": "r²SCAN", "starting_structure": "a calculated one from the Alexandria database"}, "ground_state": {"method": "r²SCAN", "program": "dft", "energy_above_hull_meV_per_atom": 56, "magnetic_order": "none"}, "notes_on_the_results": {"notes": ["The plasma frequency is 7.82 eV in the ab plane and 7.25 along c, with a root mean square of 7.63. On their own k-mesh, these sums have 0.28 states per eV and atom at the Fermi level.", "The resistivity times λ is 9.35 × 10⁻¹⁶ Ω m² in the ab plane and 12.1 along c, with a harmonic mean of 10.1."]}, "run_times": {"this_property": ["r²SCAN single point with band energies (11 atoms, 361 k-points, bands at 60 k-points): 29 s on 4 vCPUs (Intel Xeon).", "r²SCAN single point with band energies, 20 runs (11 atoms, 361 k-points): from 13 s (bands at 130 k-points) to 45 s (bands at 788 k-points) on 16 vCPUs (AMD EPYC), summing to 9.7 min.", "BoltzTraP2, band interpolation and Boltzmann transport, 5 runs (11 atoms, 7 bands): from 13 s (306 irreducible k-points) to 39 s (2,312 irreducible k-points) on 4 vCPUs (Intel Xeon), summing to 1.7 min.", "BoltzTraP2, band interpolation and Boltzmann transport (11 atoms, 7 bands, 6,302 irreducible k-points): 2.5 min on 32 vCPUs (AMD EPYC).", "Together these used 4.1 vCPU-hours."]}}